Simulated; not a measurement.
{"formula": "FeNbO4", "space_group": "Pna2_1", "property": "electric field gradients and quadrupole couplings", "method": {"name": "r²SCAN+U (U = 2.5 eV on Fe)", "program": "dft", "known_error": "In our tests on 74 crystals, none a known magnet or with a U, 83 quadrupole couplings lay typically 10% from the measured ones, but small ones can be far off, and in four salts with nearly degenerate d orbitals Fe's Mössbauer splittings were mostly 1.6 to 3 times too large."}, "notes": ["The gradients are for atoms at rest. Vzz is the tensor's principal value of largest size. A coupling is the size of eQVzz/h, for the isotope's tabulated quadrupole moment Q (Stone, IAEA, INDC(NDS)-0833, 2021). A site's number counts its element's sites in the structure's order.", "The gradients are those of the magnetic state, whose order, uneven filling of the orbitals or slight distortion can give a site a gradient or an asymmetry that the structure's symmetry forbids. Where it makes a site's atoms differ, the largest is given. An NQR line leaves out the hyperfine field of that order, which would split it.", "The remaining notes are on the crystal's structure and ground state.", "In our tests on oxides, the gap in r²SCAN with a U missed measured ones by 0.5 eV on average, and was about as often too wide as too narrow.", "r²SCAN+U can choose the wrong magnetic order, or give one to a crystal that really has none."], "caution": "The crystal's structure or ground state is in some doubt; see the notes after the results.", "values": {"sites": {"Fe": {"Vzz_1e21_V_per_m2": 3.79, "asymmetry": 0.39}, "Nb": {"Vzz_1e21_V_per_m2": 8.74, "asymmetry": 0.73, "Vzz_axis": "at 84° to its shortest bond (to O)", "isotope": "93Nb", "quadrupole_coupling_size_MHz": 67.6, "highest_NQR_line_MHz": 10.8}, "O1": {"Vzz_1e21_V_per_m2": -2.87, "asymmetry": 0.53, "isotope": "17O", "quadrupole_coupling_size_MHz": 1.78, "highest_NQR_line_MHz": 0.508}, "O2": {"Vzz_1e21_V_per_m2": -4.48, "asymmetry": 0.67, "isotope": "17O", "quadrupole_coupling_size_MHz": 2.77, "highest_NQR_line_MHz": 0.774}, "O3": {"Vzz_1e21_V_per_m2": -3.14, "asymmetry": 0.41, "isotope": "17O", "quadrupole_coupling_size_MHz": 1.94, "highest_NQR_line_MHz": 0.565}, "O4": {"Vzz_1e21_V_per_m2": 3.91, "asymmetry": 0.77, "isotope": "17O", "quadrupole_coupling_size_MHz": 2.42, "highest_NQR_line_MHz": 0.664}}}, "structure": {"cell": {"a": 5.613, "b": 9.345, "c": 5.014}, "sites": [["Fe", "4a", 0.0728, 0.1186, 0], ["Nb", "4a", 0.077, 0.6285, 0.0231], ["O", "4a", 0.1241, 0.2404, 0.3363], ["O", "4a", 0.1384, 0.0143, 0.6672], ["O", "4a", 0.134, 0.5092, 0.6765], ["O", "4a", 0.1402, 0.7398, 0.3306]], "relaxed_in": "r²SCAN+U (U = 2.5 eV on Fe)", "starting_structure": "a calculated one from the Materials Project"}, "ground_state": {"method": "r²SCAN+U", "program": "dft", "energy_above_hull_meV_per_atom": 20, "magnetic_order": "antiferromagnetic"}, "notes_on_the_results": {"notes": ["By Löwdin's projections, Nb's d orbitals hold 3.00 electrons, and dxy + dx²−y² − (dxz + dyz)/2 − dz² is +0.05, with z along the axis of Vzz. These counts move charge from anions to cations, so they compare only between sites with like neighbours, and to about 0.03 electron. A positive imbalance makes Vzz more positive, but uneven p orbitals, which aren't counted, often outweigh it.", "The remaining notes are on the crystal's structure and ground state.", "The crystal lies 20 meV per atom above another structure of this formula, a measured one (COD 2002235) in space group P2/c."]}, "run_times": {"this_property": ["r²SCAN+U single point with electric field gradients (24 atoms, 150 k-points, spin-polarised): 35 s on 16 vCPUs (AMD EPYC).", "r²SCAN+U single point (24 atoms, 150 k-points, spin-polarised): 98 s on 16 vCPUs (Intel Xeon).", "Together these used 35 vCPU-minutes."]}}